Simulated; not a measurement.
{"material": "amorphous SiO₂/largely crystalline HfO₂ with an oxide layer of 75% Sn and 25% Li", "family": "dipole layers between amorphous silica and largely crystalline hafnia", "design": {"dopant": "Sn", "codopant": "Li", "share": 25}, "added_cations_1e14_per_cm2": {"Li": 1.81, "Sn": 5.44}, "method": "Learned potentials made this structure. NEP89 quenched the two films, and PET-MAD relaxed them, and then, with every mass set to 25 u, melted the middle of the stack at 5000 K, held it at 3200 K for 4.5 ps, cooled it to 1400 K in 9 ps and then to 100 K, and relaxed it. r²SCAN at 500 eV (PAW, Γ point, dipole correction) then relaxed it for up to 12 steps, towards 0.12 eV/Å. Atoms tagged 0 stayed where the potentials put them, and those tagged 2 moved as one body. The undoped stacks' and crystalline oxides' values were calculated beforehand in the DFT code, with the same PAW files. A threshold shift is the vacuum step of a blank, which is the same stack with a layer of HfO₂, less this stack's.", "check_against_measurements": "This method missed its check: for six elements, differences between mean shifts were 0.32 V off, where 0.25 was allowed and predicting no change gives 0.44. That supports a large change's direction, and not its size. The other quantities are unchecked. No measured shift was compared for Li. No measured shift was compared for Sn.", "limits": "There is no silicon channel, gate metal or fixed charge, and the layer was put at the interface by hand. The potentials have no explicit long-range electrostatics. PET-MAD's energies favour large dipoles more than r²SCAN's do, so it probably exaggerates differences between layers. The slab's free faces can set its gap. The melt's height is fixed by an assumed volume for each oxide, which the added thickness mostly repeats.", "note": "This is one small glass. Its step scatters from glass to glass by 0.6 to 1.2 V, depending on the layer, so only the mean of many is a prediction. A state's shares are as the DFT code divides it among the atoms, and another division would give other shares.", "zero_of_the_shifts": "The blank only adds HfO₂ to HfO₂, which should shift nothing, yet its vacuum step lies 0.26 ± 0.05 V from that of the stack with no layer, for an unknown cause. So the zero of these shifts is unsure by about that much, and those from the blank were mostly more negative than the measured ones.", "threshold_shift_of_all_cells_V": {"mean": -0.307, "standard_error": 0.076, "cells": 122, "mean_from_the_stack_with_no_layer": -0.059}, "r2SCAN": {"vacuum_step_hafnia_less_silica_eV": 0.084, "slab_gap_eV": 2.426, "highest_filled_state_shares": {"O": 0.93, "Si": 0.05, "Hf": 0.0, "Li": 0.01, "Sn": 0.0}, "lowest_empty_state_shares": {"O": 0.6, "Si": 0.04, "Hf": 0.02, "Li": 0.0, "Sn": 0.34}, "threshold_shift_V": -2.087, "largest_force_left_eV_per_angstrom": 0.117, "dopants": {"Li": {"effective_coordination_number": 2.95, "oxygen_bond_angstrom": 1.943, "share_of_its_oxygens_on_Si": 0.83, "share_of_its_oxygens_on_Hf": 0.33}, "Sn": {"effective_coordination_number": 4.99, "oxygen_bond_angstrom": 2.027, "share_of_its_oxygens_on_Si": 0.43, "share_of_its_oxygens_on_Hf": 0.52}}, "Si_O_Si_bridges": 38, "oxygens_on_one_Si": 20, "O_O_bonds": 0}, "structure_from_the_learned_potentials": {"cell_angstrom": [10.5, 10.5, 30.0], "elements": "O O Si O Si Si Si O O O O Si O O O O O O O Si O Si O Si O Si Si O O Si O Si O O O O O Si O O Si O Si Si O O Si O O O O Si Si O O O Si O Si O O O O O O O O Si O Si Si O Hf O O Hf O Hf O O Hf O Hf O O O O O Hf Hf O O Hf O O O O Hf O O Hf O O O O O O O Hf Hf O O O O Hf O Hf O Hf Hf O O Hf Hf Hf O O Hf O O Hf O Hf O O O O Hf O Hf O O O O O O Li O O O Sn O O O O Sn O O Sn Sn O Sn O Sn Li", "tags": "011100011011011010010101011011011011110001000101111110110001100010011101221111111222212112211211212112111122122121222221122211212222211122112121111111111111111111111", "positions_angstrom": [[1.367, 3.552, 9.458], [3.691, 8.514, 11.203], [7.889, 5.462, 10.955], [2.522, 6.194, 13.635], [2.68, 0.043, 7.663], [1.785, 3.06, 7.962], [7.221, 2.867, 6.347], [3.734, 5.392, 10.707], [8.936, 9.094, 11.292], [1.906, 1.447, 7.895], [6.714, 10.116, 11.984], [1.912, 6.194, 15.125], [5.672, 4.278, 9.05], [6.93, 6.612, 14.487], [2.433, 9.196, 13.433], [3.459, 10.0, 9.009], [3.272, 1.426, 18.737], [0.466, 3.497, 7.037], [2.461, 7.602, 8.989], [1.912, 1.773, 17.839], [6.526, 1.433, 5.946], [3.732, 9.554, 12.568], [8.234, 2.994, 7.699], [7.839, 10.198, 10.863], [9.153, 5.465, 6.969], [5.095, 4.558, 10.629], [7.423, 2.273, 14.443], [6.089, 9.77, 7.18], [8.22, 1.295, 10.706], [6.396, 10.034, 13.584], [8.081, 5.749, 9.287], [0.074, 8.964, 11.277], [10.422, 2.403, 11.383], [5.876, 3.805, 6.56], [2.463, 2.495, 11.528], [0.771, 7.505, 11.376], [6.288, 5.463, 11.221], [1.195, 3.308, 11.043], [10.291, 7.312, 8.282], [7.688, 7.738, 7.757], [4.943, 3.433, 7.87], [8.024, 2.159, 15.931], [8.811, 6.591, 8.09], [9.366, 3.856, 6.817], [3.839, 0.305, 6.515], [3.997, 0.595, 12.102], [5.399, 0.698, 6.912], [3.849, 2.763, 13.731], [1.034, 4.745, 11.711], [2.433, 2.002, 16.338], [4.98, 3.065, 11.33], [9.703, 6.226, 16.331], [8.869, 2.449, 11.701], [5.242, 8.067, 8.97], [8.276, 3.836, 11.04], [0.885, 0.516, 17.951], [3.756, 8.474, 9.541], [8.5, 3.417, 5.427], [6.584, 8.789, 8.347], [4.982, 9.234, 13.553], [5.346, 6.358, 16.968], [1.533, 9.385, 7.366], [3.312, 3.668, 7.66], [7.314, 9.8, 9.396], [6.348, 1.047, 14.18], [0.505, 9.265, 9.759], [5.182, 1.82, 8.102], [0.839, 9.649, 13.699], [8.591, 6.413, 12.034], [3.867, 2.214, 12.224], [1.046, 8.33, 8.545], [0.577, 10.221, 12.164], [8.451, 9.567, 23.038], [4.953, 0.503, 24.566], [9.256, 1.242, 19.75], [8.246, 1.624, 17.833], [1.565, 9.316, 20.933], [2.214, 6.275, 11.733], [10.318, 8.515, 19.109], [3.577, 9.166, 18.624], [10.244, 3.016, 20.286], [10.198, 5.435, 22.757], [1.446, 4.316, 23.042], [3.201, 0.179, 22.754], [3.199, 5.427, 22.748], [8.573, 10.236, 17.24], [10.201, 0.184, 22.746], [4.891, 4.102, 20.938], [1.586, 5.245, 18.958], [6.701, 6.903, 24.139], [1.449, 0.501, 24.567], [0.264, 5.955, 15.12], [4.964, 0.18, 19.262], [1.446, 2.943, 24.517], [8.388, 5.222, 16.599], [3.095, 6.601, 18.359], [4.946, 2.945, 24.52], [8.478, 5.321, 18.883], [3.198, 2.901, 22.56], [2.519, 4.923, 15.94], [6.466, 2.983, 20.454], [8.448, 5.755, 24.573], [3.381, 4.137, 18.927], [1.694, 6.719, 20.452], [1.163, 3.112, 18.49], [4.883, 1.569, 20.724], [10.199, 8.158, 22.56], [6.7, 8.156, 22.556], [6.936, 8.106, 20.32], [10.2, 6.905, 24.145], [4.95, 5.754, 24.562], [2.348, 7.578, 15.868], [10.201, 2.908, 22.559], [8.549, 9.193, 20.961], [3.201, 6.9, 24.135], [3.2, 8.152, 22.552], [10.201, 1.651, 24.14], [6.702, 0.184, 22.749], [6.701, 1.649, 24.144], [3.09, 2.684, 20.458], [6.49, 1.679, 18.778], [8.451, 0.502, 24.566], [1.45, 9.566, 23.038], [3.2, 1.65, 24.145], [10.185, 7.366, 20.651], [4.893, 9.394, 20.887], [8.449, 8.197, 24.512], [0.226, 10.373, 19.749], [4.949, 8.195, 24.51], [8.452, 2.943, 24.514], [4.949, 4.312, 23.042], [6.701, 5.431, 22.75], [8.45, 4.318, 23.044], [6.773, 3.734, 14.226], [6.541, 9.47, 18.846], [9.009, 7.655, 15.962], [1.452, 8.195, 24.511], [4.951, 9.566, 23.038], [5.443, 9.089, 16.454], [7.351, 8.705, 16.995], [1.452, 5.754, 24.568], [1.278, 1.539, 20.584], [6.695, 2.905, 22.563], [10.237, 5.226, 19.963], [5.05, 6.954, 20.129], [1.602, 4.075, 20.892], [7.484, 2.803, 9.467], [0.592, 0.009, 14.954], [9.049, 3.377, 18.476], [8.291, 6.572, 20.612], [4.848, 5.461, 18.776], [5.246, 3.79, 16.496], [8.333, 3.785, 20.915], [10.474, 6.012, 17.726], [7.554, 9.22, 14.368], [3.6, 3.325, 15.561], [10.344, 8.299, 13.576], [7.58, 7.22, 18.371], [3.234, 8.062, 20.381], [3.93, 7.938, 16.992], [8.534, 2.142, 13.228], [6.554, 5.103, 15.663], [6.587, 4.515, 18.992], [8.536, 7.543, 13.773], [10.408, 10.005, 16.506]]}, "structure_after_r2SCAN": {"cell_angstrom": [10.5, 10.5, 30.0], "elements": "O O Si O Si Si Si O O O O Si O O O O O O O Si O Si O Si O Si Si O O Si O Si O O O O O Si O O Si O Si Si O O Si O O O O Si Si O O O Si O Si O O O O O O O O Si O Si Si O Hf O O Hf O Hf O O Hf O Hf O O O O O Hf Hf O O Hf O O O O Hf O O Hf O O O O O O O Hf Hf O O O O Hf O Hf O Hf Hf O O Hf Hf Hf O O Hf O O Hf O Hf O O O O Hf O Hf O O O O O O Li O O O Sn O O O O Sn O O Sn Sn O Sn O Sn Li", "tags": "011100011011011010010101011011011011110001000101111110110001100010011101221111111222212112211211212112111122122121222221122211212222211122112121111111111111111111111", "positions_angstrom": [[1.367, 3.552, 9.458], [3.761, 8.462, 11.19], [7.982, 5.349, 10.913], [2.926, 5.965, 13.619], [2.68, 0.043, 7.663], [1.785, 3.06, 7.962], [7.221, 2.867, 6.347], [3.834, 5.337, 10.709], [9.017, 9.006, 11.269], [1.906, 1.447, 7.895], [6.81, 10.077, 11.955], [2.216, 5.928, 15.062], [5.672, 4.278, 9.05], [7.124, 6.328, 14.153], [2.545, 9.084, 13.427], [3.459, 10.0, 9.009], [3.765, 0.942, 18.518], [0.466, 3.497, 7.037], [2.461, 7.602, 8.989], [2.372, 1.248, 17.67], [6.526, 1.433, 5.946], [3.836, 9.465, 12.563], [8.234, 2.994, 7.699], [7.941, 10.126, 10.838], [9.153, 5.465, 6.969], [5.185, 4.49, 10.642], [7.549, 2.02, 14.388], [6.089, 9.77, 7.18], [8.389, 1.198, 10.627], [6.517, 9.85, 13.544], [8.081, 5.749, 9.287], [0.175, 8.871, 11.309], [10.552, 2.373, 11.442], [5.876, 3.805, 6.56], [2.602, 2.401, 11.407], [0.966, 7.445, 11.281], [6.397, 5.348, 11.26], [1.316, 3.26, 11.048], [10.291, 7.312, 8.282], [7.688, 7.738, 7.757], [4.943, 3.433, 7.87], [8.243, 1.873, 15.812], [8.811, 6.591, 8.09], [9.366, 3.856, 6.817], [3.839, 0.305, 6.515], [4.101, 0.509, 12.121], [5.399, 0.698, 6.912], [3.96, 2.75, 13.644], [1.22, 4.674, 11.776], [2.897, 1.529, 16.154], [5.1, 2.969, 11.275], [10.009, 5.873, 16.087], [8.987, 2.348, 11.648], [5.242, 8.067, 8.97], [8.366, 3.718, 10.962], [1.339, 0.011, 17.799], [3.756, 8.474, 9.541], [8.5, 3.417, 5.427], [6.584, 8.789, 8.347], [5.098, 9.058, 13.497], [5.978, 6.3, 16.784], [1.533, 9.385, 7.366], [3.312, 3.668, 7.66], [7.314, 9.8, 9.396], [6.432, 0.827, 14.204], [0.505, 9.265, 9.759], [5.182, 1.82, 8.102], [0.959, 9.577, 13.652], [8.807, 6.272, 11.915], [3.978, 2.132, 12.167], [1.046, 8.33, 8.545], [0.724, 10.179, 12.128], [8.99, 8.983, 22.842], [5.492, -0.081, 24.37], [9.731, 0.788, 19.54], [8.732, 1.189, 17.617], [1.995, 8.698, 20.765], [2.381, 6.213, 11.773], [10.865, 8.035, 18.856], [3.966, 8.683, 18.553], [10.761, 2.537, 20.081], [10.737, 4.851, 22.561], [1.985, 3.732, 22.846], [3.74, -0.405, 22.558], [3.738, 4.842, 22.552], [8.935, 9.783, 17.041], [10.74, -0.4, 22.55], [5.414, 3.541, 20.753], [2.091, 4.744, 18.614], [7.239, 6.318, 23.943], [1.987, -0.083, 24.371], [0.586, 5.755, 14.863], [5.446, -0.323, 19.048], [1.985, 2.359, 24.321], [8.738, 4.823, 16.294], [3.643, 6.07, 17.992], [5.484, 2.361, 24.324], [8.997, 4.862, 18.676], [3.737, 2.317, 22.364], [2.647, 4.591, 15.921], [6.99, 2.479, 20.243], [8.986, 5.171, 24.377], [3.885, 3.675, 18.748], [2.288, 6.177, 20.133], [1.653, 2.624, 18.267], [5.407, 1.037, 20.5], [10.738, 7.574, 22.364], [7.238, 7.572, 22.36], [7.498, 7.558, 20.163], [10.739, 6.321, 23.949], [5.488, 5.169, 24.366], [2.643, 7.308, 15.812], [10.74, 2.324, 22.363], [9.145, 8.685, 20.736], [3.739, 6.316, 23.939], [3.738, 7.568, 22.356], [10.74, 1.067, 23.944], [7.24, -0.4, 22.553], [7.239, 1.065, 23.948], [3.618, 2.194, 20.263], [6.99, 1.198, 18.554], [8.99, -0.083, 24.37], [1.988, 8.982, 22.842], [3.739, 1.066, 23.949], [10.794, 6.878, 20.41], [5.389, 8.86, 20.706], [8.988, 7.613, 24.316], [0.659, 9.875, 19.641], [5.488, 7.61, 24.314], [8.99, 2.359, 24.318], [5.488, 3.728, 22.846], [7.239, 4.847, 22.554], [8.989, 3.734, 22.848], [6.837, 3.45, 14.173], [7.056, 8.98, 18.768], [9.242, 7.282, 15.723], [1.991, 7.611, 24.315], [5.49, 8.982, 22.842], [5.725, 8.973, 16.509], [7.645, 8.295, 16.927], [1.991, 5.17, 24.372], [1.789, 1.004, 20.352], [7.234, 2.32, 22.367], [10.808, 4.742, 19.68], [5.568, 6.432, 19.87], [2.108, 3.53, 20.703], [7.545, 2.628, 9.468], [0.679, -0.18, 14.967], [9.552, 2.933, 18.245], [8.882, 6.067, 20.42], [5.359, 5.001, 18.437], [5.438, 3.808, 16.444], [8.863, 3.297, 20.706], [10.818, 5.593, 17.446], [7.689, 8.998, 14.251], [3.854, 3.076, 15.536], [10.453, 8.25, 13.342], [8.106, 6.774, 18.218], [3.785, 7.533, 20.244], [4.297, 7.633, 16.854], [8.606, 1.939, 13.135], [6.879, 4.926, 15.469], [7.079, 4.06, 18.774], [8.704, 7.382, 13.631], [10.799, 9.465, 16.504]]}, "run_times": ["melt and quench of 2 cells with the learned potential PET-MAD, 64 runs (165 atoms): 2,043 to 7,352 s each on 4 vCPUs (AMD EPYC, Intel Xeon).", "r²SCAN relaxation, 126 runs (165 atoms): 115 to 735 s each on 16 vCPUs (AMD EPYC, Intel Xeon).", "HSE06 single point, 3 runs (165 atoms): 440 to 572 s each on 16 vCPUs (AMD EPYC)."]}